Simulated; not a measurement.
{"formula": "Rb4AuH2F", "space_group": "P2/m", "property": "orbital make-up of the electronic states", "method": {"name": "r²SCAN+rVV10, with Löwdin's projections of the states", "program": "our DFT code", "known_error": "In our tests on 61 crystals, our DFT code and VASP agreed within 0.05 eV on a centre and 1 point on a share nine times in ten, but another choice of orbitals often changes a share by 10 to 60% of itself, and typically moves a centre by 0.1 eV, or by 0.3 for an early metal's d and 0.7 for a metal's p."}, "notes": ["Our DFT code projects the states on free atoms' orbitals, made orthogonal by Löwdin's method, and our own script averages over energy, so counts and shares are approximate.", "A shell's centre is the mean energy of the middle 80% of its filled states, over all its element's atoms, and its marks are the means around their 10% and 90% points. Its count includes its share of the bonds, so a formally empty shell has one too.", "What a shell has below the lowest energy that is counted, as in the 2s bands of N, O and F, is left out, so its count can be short.", "Energies are from the valence-band top, and states are counted down to −12 eV, or −17 for Rb 4p. A shell may have gaps between its marks, so its centre is a mean and needn't be a level. Weight in a distant band can pull a mark far out, and the centre too.", "The shares of the highest filled and the lowest empty state are means over any states that are degenerate with them. Those within 0.3 eV can differ, since a flatter band nearby can outweigh that state.", "These states are calculated without spin–orbit coupling, which would split Au 5d and Rb 4p.", "The remaining notes are on the crystal's structure and ground state.", "In our tests on compounds of Rh, Ir, Pd, Pt or Au with oxygen or a halogen, the gap in r²SCAN+rVV10 was typically 30 to 50% narrower than HSE06's, which may itself be too wide."], "caution": "Some of these results are doubtful; see the notes after them.", "values": {"filled_shells": {"Rb 4p": {"electrons_per_atom": 6.0, "centre_eV": -10.59, "lower_mark_eV": -10.9, "upper_mark_eV": -10.4}, "Au 5d": {"electrons_per_atom": 10.0, "centre_eV": -2.16, "lower_mark_eV": -2.3, "upper_mark_eV": -2.0}, "H 1s": {"electrons_per_atom": 1.6, "centre_eV": -0.45, "lower_mark_eV": -1.2, "upper_mark_eV": 0.0}, "F 2p": {"electrons_per_atom": 5.8, "centre_eV": -3.06, "lower_mark_eV": -3.1, "upper_mark_eV": -3.0}}, "shares_within_0.3_eV_of_the_valence_band_top_percent": {"H 1s": 79, "the rest": 20}, "shares_within_0.3_eV_of_the_conduction_band_bottom_percent": {"H 1s": 2, "F 2p": 1, "the rest": 98}, "shares_of_the_highest_filled_state_percent": {"H 1s": 88, "Au 5d": 1, "the rest": 11}, "shares_of_the_lowest_empty_state_percent": {"F 2p": 1, "the rest": 99}}, "structure": {"cell": {"a": 7.44, "b": 4.278, "c": 7.628, "beta": 109.66}, "sites": [["Rb", "2m", 0.2551, 0, 0.7297], ["Rb", "2n", 0.2627, 0.5, 0.2968], ["Au", "1a", 0, 0, 0], ["H", "1e", 0.5, 0.5, 0], ["H", "1g", 0.5, 0, 0.5], ["F", "1f", 0, 0.5, 0.5]], "relaxed_in": "r²SCAN+rVV10", "starting_structure": "a calculated one from the Alexandria database"}, "ground_state": {"method": "r²SCAN+rVV10", "program": "our DFT code", "energy_above_hull_meV_per_atom": 86, "magnetic_order": "none"}, "notes_on_the_results": {"notes": ["The highest energy at which Rb 4p holds most of the states is −10.35 eV, and the next band begins 7.20 eV above that.", "The rest of the states lies in shells that aren't named, such as most elements' outer s, or in no orbital, as between the atoms. At the conduction-band bottom it is so large that the named shells are a poor description. Most metals' empty p shells aren't projected on, so their neighbours' counts and shares take in part of that weight."]}, "run_times": {"this_property": ["Our DFT code, r²SCAN+rVV10 single point with density of states (8 atoms, 96 k-points, 832-point k-mesh for the density of states): 21 s on 16 vCPUs (Intel Xeon)."]}}